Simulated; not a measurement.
{"formula": "Bi6PuO12", "space_group": "P-1", "property": "Bader charges", "method": {"name": "r²SCAN+U (U = 1 eV on Pu), with Bader's analysis of the density", "program": "our DFT code", "known_error": "In our tests on over 100 crystals, our DFT code's and VASP's mean charges of an element differed by 0.01 e in the median, and by about 0.3 e at most, in perchlorates, where our DFT code's match a calculation with all the electrons."}, "notes": ["Sites are numbered by element in the order of the structure's list, and are given only where an element's atoms differ by 0.05 e or more.", "A Bader charge is not an oxidation state: in a salt it's usually smaller, and in an alloy it also counts how the atoms share the space.", "Our own script averages the atoms' charges, and gives any maximum of the density on a bond between two like atoms of a non-metal or metalloid to those atoms.", "The values leave out spin–orbit coupling.", "The remaining notes are on the crystal's structure and ground state.", "An order of f orbitals can distort a crystal far more here than it really does.", "r²SCAN+U can choose the wrong magnetic order, or give one to a crystal that really has none."], "caution": "The crystal's structure or ground state is in some doubt; see the notes after the results.", "structure": {"cell": {"a": 6.798, "b": 6.839, "c": 6.986, "alpha": 96.99, "beta": 102.07, "gamma": 100.82}, "sites": [["Bi", "2i", 0.1698, 0.5969, 0.3173], ["Bi", "2i", 0.2871, 0.1406, 0.5823], ["Bi", "2i", 0.4189, 0.6932, 0.856], ["Pu", "1a", 0, 0, 0], ["O", "2i", 0.0128, 0.7297, 0.932], ["O", "2i", 0.0898, 0.9549, 0.313], ["O", "2i", 0.1626, 0.396, 0.5321], ["O", "2i", 0.316, 0.0877, 0.9878], ["O", "2i", 0.4239, 0.5497, 0.1722], ["O", "2i", 0.4444, 0.7794, 0.5544]], "relaxed_in": "r²SCAN+U (U = 1 eV on Pu)", "starting_structure": "a calculated one from the Alexandria database"}, "values": {"mean_charges_e": {"Bi": 1.94, "Pu": 2.7, "O": -1.19}, "charges_of_unlike_sites_e": {"O1": -1.0, "O2": -1.22, "O3": -1.25, "O4": -1.18, "O5": -1.26, "O6": -1.26}, "mean_basin_volumes_Å3": {"Bi": 19.5, "Pu": 14.1, "O": 14.7}}, "ground_state": {"method": "r²SCAN+U", "program": "our DFT code", "energy_above_hull_meV_per_atom": 26, "magnetic_order": "ferromagnetic"}, "notes_on_the_results": {"notes": ["The remaining notes are on the crystal's structure and ground state.", "The crystal's relaxation began in space group R-3 with 19 atoms in the primitive cell, and didn't keep that symmetry.", "The ground state's moments on plutonium are the spins alone, without the orbital moments that spin–orbit coupling brings. The real moments on plutonium, and their order, may be quite different, or they may vanish."]}, "run_times": {"this_property": ["Our DFT code, r²SCAN+U single point with Bader charges (19 atoms, 144 k-points, spin-polarised): 2.0 min on 16 vCPUs (Intel Xeon)."]}}